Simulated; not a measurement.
{"formula": "In3AlN4", "space_group": "Cm", "property": "infrared spectrum", "method": {"name": "r²SCAN, from the harmonic vibrations at Γ and the Born charges", "program": "dft", "known_error": "In our tests of r²SCAN on 200 measured infrared and Raman lines of 41 crystals, half of the frequencies were within 1.6% and nine in ten within 7%, soft ones worst, but no intensity was compared with a measurement."}, "notes": ["By symmetry, the optical modes are 14A′ + 7A″, seen in both Raman and infrared spectra.", "The lines are at their harmonic, transverse frequencies. Stability away from Γ wasn't calculated. Intensities are areas, averaged over directions and for a mole of the formula as it's written. A relative one has the largest as 100. Brackets give the direction of the field that is absorbed. Only the main shares of the kinetic energy are given. A line with no motion named may still stretch bonds."], "caution": "Some of these results are doubtful; see the notes after them.", "values": {"infrared_active_lines": 21, "strongest_line_cm-1": 503, "its_intensity_km_per_mol": 1785, "total_intensity_km_per_mol": 7955, "highest_polar_longitudinal_frequency_cm-1": 699, "lines": [{"frequency_cm-1": 92, "symmetry": "A″ (∥ b)", "relative_intensity": 0, "raman_active": true, "kinetic_energy": "In 91%"}, {"frequency_cm-1": 92, "symmetry": "A′ (⊥ b)", "relative_intensity": 0, "raman_active": true, "kinetic_energy": "In 92%"}, {"frequency_cm-1": 109, "symmetry": "A″ (∥ b)", "relative_intensity": 0, "raman_active": true, "kinetic_energy": "In 93%"}, {"frequency_cm-1": 124, "symmetry": "A′ (⊥ b)", "relative_intensity": 0, "raman_active": true, "kinetic_energy": "In 83%"}, {"frequency_cm-1": 138, "symmetry": "A′ (⊥ b)", "relative_intensity": 0, "raman_active": true, "kinetic_energy": "In 81%"}, {"frequency_cm-1": 214, "symmetry": "A″ (∥ b)", "relative_intensity": 2, "raman_active": true, "kinetic_energy": "Al 63%, N 24%"}, {"frequency_cm-1": 245, "symmetry": "A′ (⊥ b)", "relative_intensity": 0, "raman_active": true, "kinetic_energy": "In 99%"}, {"frequency_cm-1": 338, "symmetry": "A′ (⊥ b)", "relative_intensity": 16, "raman_active": true, "kinetic_energy": "Al 41%, In 30%, N 29%"}, {"frequency_cm-1": 341, "symmetry": "A′ (⊥ b)", "relative_intensity": 11, "raman_active": true, "kinetic_energy": "Al 43%, In 29%, N 27%"}, {"frequency_cm-1": 489, "symmetry": "A″ (∥ b)", "relative_intensity": 79, "raman_active": true, "kinetic_energy": "N 74%, Al 23%", "motion": "stretches Al–N"}, {"frequency_cm-1": 492, "symmetry": "A′ (⊥ b)", "relative_intensity": 8, "raman_active": true, "kinetic_energy": "N 89%"}, {"frequency_cm-1": 502, "symmetry": "A″ (∥ b)", "relative_intensity": 0, "raman_active": true, "kinetic_energy": "N 90%", "motion": "stretches Al–N"}, {"frequency_cm-1": 503, "symmetry": "A′ (⊥ b)", "relative_intensity": 100, "raman_active": true, "kinetic_energy": "N 81%"}, {"frequency_cm-1": 514, "symmetry": "A″ (∥ b)", "relative_intensity": 55, "raman_active": true, "kinetic_energy": "N 92%"}, {"frequency_cm-1": 518, "symmetry": "A′ (⊥ b)", "relative_intensity": 84, "raman_active": true, "kinetic_energy": "N 84%"}, {"frequency_cm-1": 536, "symmetry": "A′ (⊥ b)", "relative_intensity": 24, "raman_active": true, "kinetic_energy": "N 76%, Al 23%", "motion": "stretches Al–N"}, {"frequency_cm-1": 556, "symmetry": "A″ (∥ b)", "relative_intensity": 6, "raman_active": true, "kinetic_energy": "N 92%"}, {"frequency_cm-1": 593, "symmetry": "A′ (⊥ b)", "relative_intensity": 20, "raman_active": true, "kinetic_energy": "N 77%, Al 21%", "motion": "stretches Al–N"}, {"frequency_cm-1": 617, "symmetry": "A′ (⊥ b)", "relative_intensity": 14, "raman_active": true, "kinetic_energy": "N 95%"}, {"frequency_cm-1": 627, "symmetry": "A′ (⊥ b)", "relative_intensity": 11, "raman_active": true, "kinetic_energy": "N 98%"}, {"frequency_cm-1": 645, "symmetry": "A′ (⊥ b)", "relative_intensity": 14, "raman_active": true, "kinetic_energy": "N 92%", "motion": "stretches Al–N"}]}, "structure": {"cell": {"a": 12.596, "b": 3.421, "c": 5.952, "beta": 117.86}, "sites": [["In", "2a", 0, 0, 0], ["In", "2a", 0.2424, 0, 0.9055], ["In", "2a", 0.4867, 0, 0.4897], ["Al", "2a", 0.7442, 0, 0.4169], ["N", "2a", 0.1964, 0, 0.2227], ["N", "2a", 0.4326, 0, 0.0973], ["N", "2a", 0.6818, 0, 0.6555], ["N", "2a", 0.9157, 0, 0.5901]], "relaxed_in": "r²SCAN", "starting_structure": "an ordered model of a disordered alloy, made by putting other elements into a structure from the Materials Project or the Crystallography Open Database and relaxing it with the learned potential PET-OMat"}, "ground_state": {"method": "r²SCAN", "program": "dft", "energy_above_hull_meV_per_atom": 69, "magnetic_order": "none"}, "notes_on_the_results": {"notes": ["The second strongest line, at 518 cm⁻¹, is 84% as strong as the strongest, so a small error could make them change places.", "The Born charges, as means over directions and each element's atoms, are 2.86 for In, 2.63 for Al and −2.80 for N.", "The remaining notes are on the crystal's structure and ground state.", "At its size, the gap in r²SCAN is typically 20 to 40% too narrow, by our tests, and can be under half the real one."]}, "run_times": {"this_property": ["r²SCAN DFPT Γ-point phonons, permittivity and Born charges with their ground state (8 atoms, 384 k-points, 384-point k-mesh for the density and further k-points of its own for the field's response): 61 s on 16 vCPUs (AMD EPYC)."]}}